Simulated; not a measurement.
{"formula": "K2NaNpSe4", "space_group": "P2/m", "property": "magnetic ground state among collinear orders", "method": {"name": "r²SCAN+rVV10", "program": "dft", "known_error": "On compounds of Ce, Yb and the actinides in our tests, it told rightly whether a magnet has a net moment or is an antiferromagnet in 29 of 41, and gave moments to 30 of 43 that have no magnetic order."}, "notes": ["The moments are spins alone, and a site's is that within a sphere whose radius is about 0.4 of its atom's shortest bond.", "A label such as Se1 counts that element's sites, in the structure's order.", "The values with spin–orbit coupling rest on a further run, with no atom moved and the spins started along c. All the others leave it out. A small change in an actinide's spin doesn't show that the coupling matters little.", "A partly filled 5f shell has several states in r²SCAN, and a calculation can end in one that is up to 0.1 eV per atom above the lowest, with another gap and another ranking of the magnetic orders.", "The moments on neptunium are the spins alone, without the orbital moment, which opposes the spin and is usually as large or larger. The real moments on neptunium, and their order, may be quite different, or they may vanish.", "r²SCAN puts the filled 5f levels of neptunium too high and the empty ones too low, so the real gap may be much wider than r²SCAN's."], "caution": "Some of these results are doubtful; see the notes after them.", "values": {"magnetic_order": "antiferromagnetic", "kind_of_order_is_decided_in_this_method": true, "net_moment_μB_per_formula_unit": 0.0, "site_moments_μB": {"Np": [2.63, -2.63], "Se1": [0.18, -0.18], "Se2": [0.1, -0.1]}, "with_spin_orbit": {"sizes_of_spin_moments_μB": {"Np": 2.42, "Se": 0.12}}, "without_it_on_the_same_k_points": {"sizes_of_spin_moments_μB": {"Np": 2.63, "Se": 0.14}}}, "structure": {"cell": {"a": 7.261, "b": 4.26, "c": 7.841, "beta": 107.74}, "sites": [["K", "1a", 0, 0, 0], ["K", "1e", 0.5, 0.5, 0], ["Na", "1f", 0, 0.5, 0.5], ["Np", "1g", 0.5, 0, 0.5], ["Se", "2m", 0.2669, 0, 0.7042], ["Se", "2n", 0.2805, 0.5, 0.2942]], "relaxed_in": "r²SCAN+rVV10", "starting_structure": "a calculated one from the Alexandria database"}, "ground_state": {"method": "r²SCAN+rVV10", "program": "dft", "energy_above_hull_meV_per_atom": 61}, "notes_on_the_results": {"notes": ["By their coarse meshes of k-points, the list's energies can be several meV off.", "Spins are parallel out to 4.26 Å, and opposed in all of the Np–Np pairs at 7.26 Å and in all at 7.84 Å. The spins form alternating (1 0 −1) layers, 6.1 Å apart.", "This is the lowest state found from ten collinear starts. The list's distances and energies, per Np, are from rougher runs with fewer k-points, on the structure relaxed from parallel spins. With the full k-points, and relaxed only where that promised a gain, this state lies 6.6 meV per Np below parallel spins. Relaxing this order promised next to no gain, so its structure is the one to which the parallel start relaxed. The list leaves out further states, from +51 up."]}}